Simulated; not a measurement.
{"formula": "LaBi3Te6", "space_group": "P2_1/m", "property": "point defect", "of": {"defect": "N on Te's site", "site": ["Te", "2e", 0.9721, 0.25, 0.1081]}, "method": {"name": "HSE06 supercell at one k-point, with the atoms held where r²SCAN+rVV10 left them after a search in PBEsol, and corrected for its size", "program": "VASP 6.6.1, with our DFT code for the band gap and the permittivities, and pydefect 0.10.1 for the correction"}, "notes": ["Only the nearest neighbours are listed, so longer bonds may be left out.", "A shallow level's depth isn't the hybrid's own, since the model takes its mass and permittivity from the study in r²SCAN.", "The remaining notes are on the crystal's structure and ground state.", "The ground state's band edges weren't searched for again with spin–orbit coupling, so its gap with that may be too wide. The ground state's two gaps alone don't show whether spin–orbit coupling has inverted the bands.", "Without spin–orbit coupling, the gap in r²SCAN+rVV10 of a compound of Pb, Bi or Po can be far wider than the real one, as it is in PbTe and Bi₂Te₃.", "With spin–orbit coupling a gap in r²SCAN+rVV10 is usually too narrow, unless the bands are inverted, so it needn't be nearer the real one than the gap without."], "structure": {"cell": {"a": 13.141, "b": 4.403, "c": 13.132, "beta": 110.34}, "sites": [["La", "2e", 0.1959, 0.25, 0.0437], ["Bi", "2e", 0.3423, 0.25, 0.4501], ["Bi", "2e", 0.6028, 0.25, 0.1483], ["Bi", "2e", 0.9598, 0.25, 0.6953], ["Te", "2e", 0.1217, 0.25, 0.4759], ["Te", "2e", 0.2342, 0.25, 0.8005], ["Te", "2e", 0.5626, 0.25, 0.3862], ["Te", "2e", 0.6011, 0.25, 0.9201], ["Te", "2e", 0.7577, 0.25, 0.7478], ["Te", "2e", 0.9721, 0.25, 0.1081]], "relaxed_in": "r²SCAN+rVV10", "starting_structure": "a calculated one from the Alexandria database"}, "values": {"host_band_gap_eV": 1.13, "stable_charges": [0, -1], "transition_levels": [{"charges": "0/-1", "above_valence_band_eV": 0.0, "below_conduction_band_eV": 1.13, "kind": "shallow acceptor"}]}, "ground_state": {"method": "r²SCAN+rVV10", "program": "our DFT code", "energy_above_hull_meV_per_atom": 27, "magnetic_order": "none"}, "notes_on_the_results": {"notes": ["Charges from +1 to −1 were calculated, in a supercell of 60 atoms whose images lie 13.1 Å apart. There, at one mean-value k-point, away from Γ, VASP relaxed eleven defect structures with PBEsol, and then, with r²SCAN+rVV10, the best at each charge that the defect held. A relaxation stops, often at its first step in the second functional, once it is predicted to gain under 4 meV more in the first or 8 meV in the second, and that gain is counted. One that runs out of steps may have up to 50 meV left. The size correction (after Kumagai and Oba) uses a static permittivity of 25 to 43 by axis. Of three sites it is on the one that is lowest at a charge of −1, by 0.10 and 0.64 eV in PBEsol. Its other charges were started only there, and on another site its levels may differ. Of the six sites that Te has, only three were calculated.", "VASP then ran HSE06 on three of the defect's structures and on the perfect cell, with the atoms held. Those are the states that were stable in r²SCAN or might become so, and the hybrid hasn't tested any other charge. The valence-band top is the perfect cell's highest level, moved by r²SCAN's step from its k-point to the true top, and the gap of 1.1 eV is HSE06's by our DFT code. These values leave out spin–orbit coupling, which narrows the ground state's gap by 0.79 eV.", "As the Fermi level rises through the gap, the defect's charge goes from 0 to −1. (0/−1) is shallow: no deeper state of its hole was found, and a hydrogen-like model with a calculated band mass of 0.78 free-electron masses binds it by under 0.01 eV. No positive state was found to be stable in the gap (though the crossing (+1/−1) lies only 0.14 eV inside the valence band).", "Counting from the valence-band top, the study from r²SCAN+rVV10's energies, in the same gap, has (0/−1) shallow, under 0.01 eV from the valence-band top by a hydrogen-like model.", "At a charge of −1, it has 3 La at 2.23 to 2.29 Å and 2 Te at 3.61 Å, where Te had 3 La at 3.26 to 3.33 Å, 2 Bi at 3.27 Å and 2 Te at 3.86 Å (of which 2 Bi are now 4.12 to 4.22 Å away), and lies 0.9 Å off the site, and one La atom has moved 1.4 Å towards the defect's site."], "on_the_method": {"known_error": "Only two deep acceptors' levels were checked, which were 0.06 and 0.13 eV deeper than measured."}}, "run_times": {"this_property": ["Our DFT code, r²SCAN single point (20 atoms, 18 k-points): 17 s on 4 vCPUs (AMD EPYC).", "Our DFT code, r²SCAN single point (20 atoms, 56 k-points): 16 s on 16 vCPUs (AMD EPYC).", "Our DFT code, r²SCAN single point with band energies, 4 runs (20 atoms): from 13 s (36 k-points, bands at 4 k-points) to 28 s (18 k-points, bands at 45 k-points) on 16 vCPUs (AMD EPYC), summing to 90 s.", "Our DFT code, HSE06 single point with band energies (20 atoms, 18 k-points, bands at 3 k-points): 6.2 min on 32 vCPUs (AMD EPYC).", "Our DFT code, r²SCAN DFPT Γ-point phonons, permittivity and Born charges with their ground state (20 atoms, 36 k-points, 256-point k-mesh for the field's response in a reduced basis): 54 min on 16 vCPUs (AMD EPYC).", "Our DFT code, r²SCAN DFPT permittivity and Born charges with their ground state (20 atoms, 140 k-points, further k-points of its own for the field's response): 6.6 min on 16 vCPUs (AMD EPYC).", "pydefect, finite-size charge corrections, 12 runs: 2 to 4 s each on 4 vCPUs, summing to 29 s.", "Its runs, timed or not, include those on the perfect crystal, and the semilocal search for the defect's structures."]}}